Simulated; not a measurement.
{"formula": "K3Cu3As2", "space_group": "R-3m", "property": "Bader charges", "method": {"name": "r²SCAN, with Bader's analysis of the density", "program": "our DFT code", "known_error": "In our tests on over 100 crystals, our DFT code's and VASP's mean charges of an element differed by 0.01 e in the median, and by about 0.3 e at most, in perchlorates, where our DFT code's match a calculation with all the electrons."}, "notes": ["A Bader charge is not an oxidation state: in a salt it's usually smaller, and in an alloy it also counts how the atoms share the space.", "Our own script averages the atoms' charges, and gives any maximum of the density on a bond between two like atoms of a non-metal or metalloid to those atoms.", "The remaining notes are on the crystal's structure and ground state.", "The gap in r²SCAN is typically 20 to 30% too narrow, by our tests."], "structure": {"cell": {"a": 5.749, "c": 20.505}, "sites": [["K", "3a", 0, 0, 0], ["K", "6c", 0, 0, 0.4105], ["Cu", "9d", 0.5, 0, 0.5], ["As", "6c", 0, 0, 0.2469]], "relaxed_in": "r²SCAN", "starting_structure": "a calculated one from the Materials Project"}, "values": {"mean_charges_e": {"K": 0.76, "Cu": -0.04, "As": -1.08}, "mean_basin_volumes_Å3": {"K": 21.6, "Cu": 20.2, "As": 35.0}}, "ground_state": {"method": "r²SCAN", "program": "our DFT code", "energy_above_hull_meV_per_atom": 0, "magnetic_order": "none"}, "run_times": {"this_property": ["Our DFT code, r²SCAN single point with Bader charges (8 atoms, 245 k-points): 12 s on 4 vCPUs (AMD EPYC)."]}}